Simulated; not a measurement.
{"formula": "Hf4CoGe", "space_group": "P4/mcc", "property": "Bader charges", "method": {"name": "r²SCAN, with Bader's analysis of the density", "program": "our DFT code", "known_error": "In our tests on over 100 crystals, our DFT code's and VASP's mean charges of an element differed by 0.01 e in the median, and by about 0.3 e at most, in perchlorates, where our DFT code's match a calculation with all the electrons."}, "notes": ["A Bader charge is not an oxidation state: in a salt it's usually smaller, and in an alloy it also counts how the atoms share the space.", "Our own script averages the atoms' charges, and gives any maximum of the density on a bond between two like atoms of a non-metal or metalloid to those atoms.", "Electrons between the atoms, as in an electride, count as an atom's unless the density has a maximum there.", "The values leave out spin–orbit coupling.", "The remaining notes are on the crystal's structure and ground state.", "r²SCAN puts the magnetic metals Cr, Fe and Co too low in energy beside many of their compounds, so one that has been made can seem unstable, most of all where that element is among its competing phases."], "caution": "The crystal's structure or ground state is in some doubt; see the notes after the results.", "values": {"mean_charges_e": {"Hf": 0.88, "Co": -1.95, "Ge": -1.57}, "mean_basin_volumes_Å3": {"Hf": 17.8, "Co": 18.8, "Ge": 21.9}}, "structure": {"cell": {"a": 6.44, "c": 5.388}, "sites": [["Hf", "8m", 0.1508, 0.3241, 0], ["Co", "2a", 0, 0, 0.25], ["Ge", "2c", 0.5, 0.5, 0.25]], "relaxed_in": "r²SCAN", "starting_structure": "a calculated one from the Alexandria database"}, "ground_state": {"method": "r²SCAN", "program": "our DFT code", "energy_above_hull_meV_per_atom": 69, "magnetic_order": "ferromagnetic", "kind_of_order_is_decided_in_this_method": false}, "notes_on_the_results": {"notes": ["The remaining notes are on the crystal's structure and ground state.", "The magnetic order is undecided, since the lowest states are too close to rank with confidence. DFT often gives a metal weak moments that the real one lacks, so this one's may not be real."]}, "run_times": {"this_property": ["Our DFT code, r²SCAN single point with Bader charges (12 atoms, 384 k-points, spin-polarised): 78 s on 16 vCPUs (AMD EPYC)."]}}